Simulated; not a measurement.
{"formula": "Sc5SbTe5", "space_group": "C2/m", "property": "surface energy and work function", "of": {"face": "(0 1 0)", "termination": "Sc5SbTe5, with Sc5SbTe5 at 2.93 Å beneath it as cut"}, "method": {"name": "r²SCAN+rVV10 on a slab", "program": "dft", "known_error": "In our r²SCAN tests, work functions were 0.2 eV too low on average and up to 0.7 (37 faces of 16 crystals), and five elements' mean surface energies within 21% of measurement; compounds' are untested."}, "notes": ["The surface stress is rough: in our test on one face of a metal, it went from 0.8 to 1.9 N/m with the mesh and the thickness.", "The cut breaks 7.9 Sc–Te (2.93 Å) and 2.0 Sc–Sb (2.93 Å) bonds per nm², for the two new faces together.", "The slab is bare and stoichiometric. A learned potential (PET-OMat) chose its cut and starting positions, from which r²SCAN+rVV10 relaxed it. A reconstruction may have been missed, and no other thickness was tried.", "The values leave out spin–orbit coupling."], "values": {"surface_energy_J_per_m2": 0.5, "work_function_eV": 3.79, "tensile_surface_stress_averaged_over_directions_N_per_m": 1.1, "outer_atoms_move_out_from_slab_middle_A": {"Sb": 0.16, "Te": {"least": 0.15, "greatest": 0.38}, "Sc": -0.24}}, "structure": {"cell": {"a": 13.011, "b": 5.853, "c": 8.223, "beta": 108.33}, "sites": [["Sc", "2a", 0, 0, 0], ["Sc", "4i", 0.3366, 0, 0.1689], ["Sc", "4i", 0.3376, 0, 0.6685], ["Sb", "2b", 0, 0.5, 0], ["Te", "2d", 0, 0.5, 0.5], ["Te", "4i", 0.1654, 0, 0.3364], ["Te", "4i", 0.1667, 0, 0.8306]], "relaxed_in": "r²SCAN+rVV10", "starting_structure": "a calculated one from the Alexandria database", "slab": {"atoms": 44, "thickness_A": 11.7, "surface_cell": {"a": 8.22, "b": 13.01, "gamma": 71.7}}}, "ground_state": {"method": "r²SCAN+rVV10", "program": "dft", "energy_above_hull_meV_per_atom": 25, "magnetic_order": "none"}, "run_times": {"this_property": ["The learned potential PET-OMat, first guess at the structure, which DFT may not use (11 atoms): 12 s on 4 vCPUs (AMD EPYC).", "The learned potential PET-OMat, screening and relaxations of candidate slabs, 3 runs (at most 112 atoms): from 36 s (1 face) to 2.4 min (15 faces) on 16 vCPUs, summing to 4.1 min.", "r²SCAN+rVV10 relaxation in a fixed cell, 4 runs (cell with vacuum): from 50 s (22 atoms, 49 k-points, 5 steps) to 92 s (44 atoms, 24 k-points, 4 steps) on 16 vCPUs (AMD EPYC), summing to 4.4 min.", "r²SCAN+rVV10 single point, 4 runs (cell with vacuum): from 43 s (22 atoms, 100 k-points) to 89 s (44 atoms, 40 k-points) on 16 vCPUs (AMD EPYC), summing to 3.9 min.", "r²SCAN+rVV10 single point, 3 runs: from 94 s (11 atoms, 805 k-points) to 1.7 min (22 atoms, 360 k-points) on 16 vCPUs (AMD EPYC), summing to 4.8 min.", "r²SCAN+rVV10 single point (11 atoms, 720 k-points): 1.9 min on 4 vCPUs (AMD EPYC 9R45).", "Together these used 4.7 vCPU-hours.", "These runs were for 4 cuts of its faces together."]}}